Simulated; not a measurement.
{"formula": "LaPtBi2", "space_group": "P4/nmm", "property": "electric field gradients and quadrupole couplings", "method": {"name": "r²SCAN+rVV10", "program": "our DFT code", "known_error": "In our tests on 74 crystals, 83 quadrupole couplings of various elements lay typically 10% from the measured ones, and within 25% four times in five, though small ones can be far off."}, "notes": ["The gradients are for atoms at rest. Vzz is the tensor's principal value of largest size. A coupling is the size of eQVzz/h, for the isotope's tabulated quadrupole moment Q (Stone, IAEA, INDC(NDS)-0833, 2021, and for Bi arXiv:2503.19488). A site's number counts its element's sites in the structure's order. The gradients are calculated with harder PAW data than usual, which can change the gradients at elements other than Bi by about a tenth.", "Spin–orbit coupling is left out, which can move the gradients at and beside Pt and Bi. In our tests it moved some heavy elements' by next to nothing, and Bi's in Bi₂Se₃ by over half.", "The gradient at Pt is what is left of large parts that cancel. In our repeats of gradients over 0.3 × 10²¹ V/m² that passed our other checks, our DFT code's and VASP's sizes differed by over a quarter at 3 of 36 sites of Pd and 12 of 55 of Pt."], "caution": "Some of these results are doubtful; see the notes after them.", "structure": {"origin_choice": 2, "cell": {"a": 4.713, "c": 9.777}, "sites": [["La", "2c", 0.25, 0.25, 0.2304], ["Pt", "2a", 0.75, 0.25, 0], ["Bi", "2b", 0.75, 0.25, 0.5], ["Bi", "2c", 0.25, 0.25, 0.8429]], "relaxed_in": "r²SCAN+rVV10", "starting_structure": "a calculated one from the Alexandria database"}, "values": {"sites": {"La": {"Vzz_1e21_V_per_m2": -4.56, "asymmetry": 0.0, "isotope": "139La", "quadrupole_coupling_size_MHz": 22.7, "highest_NQR_line_MHz": 4.87}, "Bi1": {"Vzz_1e21_V_per_m2": -75.6, "asymmetry": 0.0, "Vzz_axis": "along c", "isotope": "209Bi", "quadrupole_coupling_size_MHz": 771, "highest_NQR_line_MHz": 128}, "Bi2": {"Vzz_1e21_V_per_m2": 21.7, "asymmetry": 0.0, "Vzz_axis": "along c", "isotope": "209Bi", "quadrupole_coupling_size_MHz": 221, "highest_NQR_line_MHz": 36.9}}}, "ground_state": {"method": "r²SCAN+rVV10", "program": "our DFT code", "energy_above_hull_meV_per_atom": 78, "magnetic_order": "none"}, "notes_on_the_results": {"notes": ["By Löwdin's projections, Bi1's p orbital along the axis of Vzz holds 1.34 electrons, and the two across it 1.00 each on average; Bi2's p orbital along the axis of Vzz holds 1.07 electrons, and the two across it 1.14 each on average. These counts move charge from anions to cations, so they compare only between sites with like neighbours, and to about 0.03 electron. In our tests such counts followed large changes of a gradient, but not always those of about 10%.", "At La and Pt, a coarser mesh of k-points may change the gradient by up to a quarter, or by 0.04 × 10²¹ V/m² where it is small."]}, "run_times": {"this_property": ["Our DFT code, r²SCAN+rVV10 single point with electric field gradients, 2 runs (8 atoms, 800 eV cutoff): 41 s (968 k-points) and 88 s (1,960 k-points) on 16 vCPUs (Intel Xeon).", "Our DFT code, r²SCAN+rVV10 single point (8 atoms, 432 k-points): 30 s on 4 vCPUs (Intel Xeon).", "Together these used 36 vCPU-minutes."]}}